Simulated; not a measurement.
{"formula": "MnCoAs", "space_group": "P-62m", "property": "Bader charges", "method": {"name": "r²SCAN, with Bader's analysis of the density", "program": "our DFT code", "known_error": "In our tests on over 100 crystals, our DFT code's and VASP's mean charges of an element differed by 0.01 e in the median, and by about 0.3 e at most, in perchlorates, where our DFT code's match a calculation with all the electrons."}, "notes": ["Sites are numbered by element in the order of the structure's list, and are given only where an element's atoms differ by 0.05 e or more.", "A Bader charge is not an oxidation state: in a salt it's usually smaller, and in an alloy it also counts how the atoms share the space.", "Our own script averages the atoms' charges, and gives any maximum of the density on a bond between two like atoms of a non-metal or metalloid to those atoms.", "Electrons between the atoms, as in an electride, count as an atom's unless the density has a maximum there.", "The remaining notes are on the crystal's structure and ground state.", "r²SCAN puts the magnetic metals Cr, Fe and Co too low in energy beside many of their compounds, so one that has been made can seem unstable, most of all where that element is among its competing phases.", "r²SCAN can give a metal moments that are too large, or that the real one lacks, and can choose the wrong order.", "r²SCAN's large moments on Mn made several metals' volumes over 5% too large in our tests."], "caution": "The crystal's structure or ground state is in some doubt; see the notes after the results.", "structure": {"cell": {"a": 6.107, "c": 3.663}, "sites": [["Mn", "3f", 0.4232, 0, 0], ["Co", "3g", 0.7538, 0, 0.5], ["As", "1a", 0, 0, 0], ["As", "2d", "1/3", "2/3", 0.5]], "relaxed_in": "r²SCAN", "starting_structure": "a calculated one from the Open Quantum Materials Database"}, "values": {"mean_charges_e": {"Mn": 0.87, "Co": -0.05, "As": -0.82}, "charges_of_unlike_sites_e": {"As1": -0.66, "As2": -0.9}, "mean_basin_volumes_Å3": {"Mn": 10.8, "Co": 11.7, "As": 16.9}}, "ground_state": {"method": "r²SCAN", "program": "our DFT code", "energy_above_hull_meV_per_atom": 50, "magnetic_order": "ferromagnetic"}, "notes_on_the_results": {"notes": ["The remaining notes are on the crystal's structure and ground state.", "The crystal lies 50 meV per atom above another structure of this formula, one built by analogy in space group P4/nmm.", "Another structure of this formula, one from the Materials Project in space group Pnma, lies 13 meV per atom below the crystal."]}, "run_times": {"this_property": ["Our DFT code, r²SCAN single point with Bader charges (9 atoms, 896 k-points, spin-polarised): 3.6 min on 4 vCPUs (Intel Xeon)."]}}